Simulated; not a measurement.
{"material": "amorphous SiO₂/largely crystalline HfO₂ with an oxide layer of 75% Sc and 25% La", "family": "dipole layers between amorphous silica and largely crystalline hafnia", "design": {"dopant": "La", "codopant": "Sc", "share": 75}, "added_cations_1e14_per_cm2": {"La": 1.81, "Sc": 5.44}, "method": "Learned potentials made this structure. NEP89 quenched the two films, and PET-MAD relaxed them, and then, with every mass set to 25 u, melted the middle of the stack at 5000 K, held it at 3200 K for 4.5 ps, cooled it to 1400 K in 9 ps and then to 100 K, and relaxed it. r²SCAN at 500 eV (PAW, Γ point, dipole correction) then relaxed it for up to 12 steps, towards 0.12 eV/Å. Atoms tagged 0 stayed where the potentials put them, and those tagged 2 moved as one body. The undoped stacks' and crystalline oxides' values were calculated beforehand in the DFT code, with the same PAW files. A threshold shift is the vacuum step of a blank, which is the same stack with a layer of HfO₂, less this stack's.", "check_against_measurements": "This method missed its check: for six elements, differences between mean shifts were 0.32 V off, where 0.25 was allowed and predicting no change gives 0.44. That supports a large change's direction, and not its size. The other quantities are unchecked. Measured with Sc alone, in other stacks: −0.05 V for a whole film of its oxide, with fixed charge taken out (Adachi et al., ECS Transactions 11(4), 157, 2007).", "limits": "There is no silicon channel, gate metal or fixed charge, and the layer was put at the interface by hand. The potentials have no explicit long-range electrostatics. PET-MAD's energies favour large dipoles more than r²SCAN's do, so it probably exaggerates differences between layers. The slab's free faces can set its gap. The melt's height is fixed by an assumed volume for each oxide, which the added thickness mostly repeats.", "note": "This is one small glass. Its step scatters from glass to glass by 0.6 to 1.2 V, depending on the layer, so only the mean of many is a prediction. A state's shares are as the DFT code divides it among the atoms, and another division would give other shares.", "zero_of_the_shifts": "The blank only adds HfO₂ to HfO₂, which should shift nothing, yet its vacuum step lies 0.26 ± 0.05 V from that of the stack with no layer, for an unknown cause. So the zero of these shifts is unsure by about that much, and those from the blank were mostly more negative than the measured ones.", "threshold_shift_of_all_cells_V": {"mean": -0.344, "standard_error": 0.061, "cells": 128, "mean_from_the_stack_with_no_layer": -0.079}, "r2SCAN": {"vacuum_step_hafnia_less_silica_eV": 0.297, "slab_gap_eV": 2.903, "highest_filled_state_shares": {"O": 0.96, "Si": 0.0, "Hf": 0.04, "La": 0.0, "Sc": 0.0}, "lowest_empty_state_shares": {"O": 0.2, "Si": 0.02, "Hf": 0.05, "La": 0.0, "Sc": 0.73}, "threshold_shift_V": -1.974, "largest_force_left_eV_per_angstrom": 0.107, "dopants": {"La": {"effective_coordination_number": 6.04, "oxygen_bond_angstrom": 2.461, "share_of_its_oxygens_on_Si": 0.14, "share_of_its_oxygens_on_Hf": 0.79}, "Sc": {"effective_coordination_number": 4.09, "oxygen_bond_angstrom": 2.014, "share_of_its_oxygens_on_Si": 0.52, "share_of_its_oxygens_on_Hf": 0.65}}, "Si_O_Si_bridges": 40, "oxygens_on_one_Si": 16, "O_O_bonds": 0}, "structure_from_the_learned_potentials": {"cell_angstrom": [10.5, 10.5, 29.0], "elements": "O O O O Si O O Si Si Si O O Si O O O O Si Si O O O O O Si Si O Si O O O O O Si Si Si O Si Si Si Si O O O O O O Si O O O O O O O O O O Si Si Si O O Si O O Si O O O Si O O O Hf O O Hf O O O Hf O O Hf O Hf Hf O O O O Hf Hf Hf O O O Hf Hf O O O O O O O Hf Hf Hf Hf O O Hf Hf O O O O Hf O O Hf Hf O Hf O Hf O O O Hf O O O O O O Hf O O O O O O O La O Sc O O Sc O Sc O Sc O Sc O O Sc O La O", "tags": "01001011111001110110111010011010100000000111001001101010000100000110111021211212122221222112111221122222221111111222111112112112121212122222121111111111111111111111", "positions_angstrom": [[6.782, 2.084, 7.553], [9.644, 6.534, 10.411], [2.41, 1.189, 8.35], [6.141, 0.869, 5.313], [2.541, 8.802, 13.701], [6.708, 7.78, 6.582], [5.94, 6.995, 12.3], [10.055, 0.649, 11.749], [10.067, 5.078, 9.831], [9.324, 3.926, 14.125], [2.305, 3.57, 12.751], [4.824, 8.987, 5.434], [7.979, 6.825, 7.0], [2.135, 2.635, 15.198], [4.584, 5.831, 10.259], [0.775, 4.628, 10.772], [10.348, 5.186, 8.235], [2.782, 2.067, 9.701], [8.331, 7.325, 9.895], [9.706, 1.882, 7.956], [1.542, 2.366, 10.609], [7.996, 3.5, 13.233], [7.052, 6.321, 9.973], [5.014, 4.557, 7.75], [5.188, 0.869, 11.307], [10.426, 5.354, 6.62], [1.465, 5.712, 6.168], [0.904, 3.423, 11.889], [2.188, 9.239, 9.415], [2.702, 5.34, 8.446], [8.849, 4.006, 10.098], [10.083, 3.88, 6.063], [5.463, 2.084, 12.343], [9.359, 0.531, 8.79], [7.016, 2.098, 5.94], [4.957, 0.007, 6.041], [5.346, 5.989, 5.492], [6.513, 0.741, 8.41], [1.21, 9.049, 8.074], [5.143, 7.518, 6.101], [9.977, 2.309, 6.409], [8.074, 8.625, 10.76], [9.171, 10.328, 12.798], [10.271, 2.175, 12.25], [9.336, 6.486, 6.124], [7.905, 10.429, 8.429], [3.534, 0.712, 10.684], [2.366, 6.455, 7.319], [0.948, 1.643, 6.074], [5.556, 9.99, 11.948], [6.102, 1.245, 9.948], [7.331, 5.355, 7.189], [0.933, 10.4, 11.383], [8.602, 1.874, 5.6], [3.826, 3.294, 9.587], [1.222, 7.476, 7.864], [6.362, 3.542, 5.54], [3.753, 7.246, 6.965], [2.174, 0.802, 6.754], [5.98, 5.95, 11.106], [5.979, 4.816, 6.47], [10.334, 9.829, 8.349], [5.356, 10.391, 7.639], [4.13, 4.898, 9.067], [1.809, 9.721, 6.726], [3.438, 7.674, 14.425], [2.47, 3.959, 14.327], [3.577, 0.885, 5.934], [9.21, 0.948, 10.357], [6.291, 4.433, 11.651], [2.344, 9.82, 10.903], [8.545, 7.534, 8.319], [7.702, 5.563, 21.86], [9.495, 0.258, 15.726], [2.45, 6.682, 22.157], [7.688, 2.85, 17.444], [9.163, 1.351, 20.015], [9.452, 1.43, 22.158], [7.606, 5.56, 17.271], [7.7, 8.089, 21.668], [9.418, 6.925, 19.931], [4.2, 4.098, 23.257], [4.192, 2.842, 21.674], [5.95, 8.054, 23.62], [2.45, 1.433, 22.158], [0.031, 4.308, 13.164], [5.952, 6.68, 22.152], [4.199, 9.347, 23.255], [2.453, 5.248, 23.687], [4.355, 9.757, 17.801], [6.012, 7.656, 16.032], [0.697, 8.088, 21.671], [6.167, 9.225, 17.332], [0.818, 7.153, 19.033], [4.175, 2.402, 19.463], [5.953, 5.246, 23.68], [0.698, 2.839, 21.676], [5.848, 6.619, 20.038], [5.944, 4.014, 16.973], [5.951, 1.431, 22.157], [9.451, 2.803, 23.628], [2.448, 8.055, 23.626], [5.95, 10.495, 23.683], [2.451, 10.497, 23.684], [4.2, 0.316, 21.865], [7.7, 2.838, 21.673], [6.008, 1.634, 20.026], [9.467, 4.192, 17.263], [7.751, 2.611, 19.566], [7.774, 1.214, 16.162], [4.202, 5.696, 19.254], [4.517, 5.555, 17.222], [7.439, 8.048, 18.435], [0.7, 9.344, 23.255], [7.701, 9.343, 23.253], [9.451, 10.493, 23.685], [0.176, 5.799, 17.545], [3.21, 4.09, 19.47], [8.794, 4.35, 19.243], [7.798, 6.776, 15.51], [9.404, 2.813, 15.336], [7.701, 0.314, 21.866], [5.907, 3.676, 13.633], [7.628, 6.119, 19.239], [9.45, 8.052, 23.623], [0.917, 6.874, 15.848], [6.032, 4.262, 19.046], [7.702, 4.097, 23.253], [4.657, 2.535, 17.475], [9.45, 5.246, 23.682], [2.556, 6.732, 19.902], [0.701, 4.095, 23.26], [2.005, 0.462, 16.923], [5.949, 2.806, 23.625], [0.564, 9.114, 19.025], [0.701, 0.312, 21.865], [0.703, 5.561, 21.866], [2.449, 2.806, 23.63], [9.452, 6.68, 22.153], [4.192, 8.091, 21.671], [9.555, 7.746, 15.989], [4.2, 5.565, 21.866], [6.318, 10.425, 15.686], [1.91, 7.676, 17.296], [2.758, 1.086, 19.786], [7.986, 8.104, 14.001], [3.973, 0.924, 15.716], [4.106, 4.291, 14.389], [2.4, 10.019, 18.531], [6.262, 2.582, 15.284], [6.339, 5.263, 14.963], [0.612, 1.637, 16.154], [9.175, 5.229, 15.136], [9.628, 9.214, 14.46], [7.557, 0.202, 17.912], [4.532, 6.363, 15.324], [0.994, 8.343, 14.201], [6.987, 8.703, 12.359], [2.784, 8.779, 12.038], [1.891, 5.309, 15.042], [7.784, 3.013, 11.208], [2.828, 10.304, 14.141], [8.829, 9.532, 19.675], [0.134, 2.728, 17.644]]}, "structure_after_r2SCAN": {"cell_angstrom": [10.5, 10.5, 29.0], "elements": "O O O O Si O O Si Si Si O O Si O O O O Si Si O O O O O Si Si O Si O O O O O Si Si Si O Si Si Si Si O O O O O O Si O O O O O O O O O O Si Si Si O O Si O O Si O O O Si O O O Hf O O Hf O O O Hf O O Hf O Hf Hf O O O O Hf Hf Hf O O O Hf Hf O O O O O O O Hf Hf Hf Hf O O Hf Hf O O O O Hf O O Hf Hf O Hf O Hf O O O Hf O O O O O O Hf O O O O O O O La O Sc O O Sc O Sc O Sc O Sc O O Sc O La O", "tags": "01001011111001110110111010011010100000000111001001101010000100000110111021211212122221222112111221122222221111111222111112112112121212122222121111111111111111111111", "positions_angstrom": [[6.782, 2.084, 7.553], [9.673, 6.524, 10.412], [2.41, 1.189, 8.35], [6.141, 0.869, 5.313], [2.738, 8.734, 13.531], [6.708, 7.78, 6.582], [6.0, 6.834, 12.323], [10.15, 0.651, 11.735], [10.132, 5.082, 9.83], [9.498, 3.834, 13.921], [2.45, 3.574, 12.583], [4.824, 8.987, 5.434], [7.979, 6.825, 7.0], [2.446, 2.549, 14.983], [4.611, 5.825, 10.247], [0.925, 4.631, 10.631], [10.348, 5.186, 8.235], [2.832, 2.053, 9.679], [8.35, 7.302, 9.899], [9.706, 1.882, 7.956], [1.553, 2.336, 10.525], [8.152, 3.442, 13.036], [7.088, 6.281, 9.944], [5.014, 4.557, 7.75], [5.214, 0.801, 11.3], [10.426, 5.354, 6.62], [1.465, 5.712, 6.168], [1.021, 3.435, 11.781], [2.235, 9.245, 9.349], [2.702, 5.34, 8.446], [8.949, 3.98, 10.078], [10.083, 3.88, 6.063], [5.486, 1.985, 12.347], [9.359, 0.531, 8.79], [7.016, 2.098, 5.94], [4.957, 0.007, 6.041], [5.346, 5.989, 5.492], [6.513, 0.741, 8.41], [1.21, 9.049, 8.074], [5.143, 7.518, 6.101], [9.977, 2.309, 6.409], [8.057, 8.588, 10.769], [9.24, 10.341, 12.753], [10.457, 2.142, 12.26], [9.336, 6.486, 6.124], [7.905, 10.429, 8.429], [3.572, 0.692, 10.648], [2.366, 6.455, 7.319], [0.948, 1.643, 6.074], [5.587, 9.893, 11.863], [6.118, 1.224, 9.94], [7.331, 5.355, 7.189], [0.991, 10.337, 11.347], [8.602, 1.874, 5.6], [3.858, 3.288, 9.57], [1.222, 7.476, 7.864], [6.362, 3.542, 5.54], [3.753, 7.246, 6.965], [2.174, 0.802, 6.754], [6.028, 5.857, 11.067], [5.979, 4.816, 6.47], [10.334, 9.829, 8.349], [5.356, 10.391, 7.639], [4.13, 4.898, 9.067], [1.809, 9.721, 6.726], [3.604, 7.619, 14.31], [2.699, 3.91, 14.155], [3.577, 0.885, 5.934], [9.261, 0.977, 10.354], [6.347, 4.306, 11.481], [2.407, 9.784, 10.846], [8.545, 7.534, 8.319], [8.034, 5.405, 21.554], [9.802, 0.135, 15.546], [2.782, 6.524, 21.851], [8.0, 2.75, 17.167], [9.483, 1.205, 19.704], [9.784, 1.272, 21.852], [7.861, 5.422, 17.081], [8.032, 7.931, 21.362], [9.734, 6.802, 19.651], [4.532, 3.94, 22.951], [4.524, 2.684, 21.368], [6.282, 7.897, 23.314], [2.782, 1.275, 21.852], [0.141, 4.357, 12.944], [6.284, 6.523, 21.846], [4.532, 9.19, 22.948], [2.785, 5.09, 23.38], [4.659, 9.709, 17.489], [6.247, 7.588, 15.778], [1.029, 7.93, 21.364], [6.465, 9.158, 17.058], [1.13, 7.042, 18.825], [4.478, 2.231, 19.194], [6.286, 5.089, 23.374], [1.03, 2.681, 21.369], [6.169, 6.49, 19.75], [6.231, 3.903, 16.77], [6.283, 1.273, 21.85], [9.783, 2.645, 23.322], [2.78, 7.897, 23.32], [6.282, 10.337, 23.377], [2.784, 10.339, 23.378], [4.532, 0.158, 21.558], [8.032, 2.681, 21.366], [6.325, 1.458, 19.729], [9.775, 4.096, 17.038], [8.052, 2.447, 19.277], [8.083, 1.12, 15.885], [4.502, 5.518, 19.042], [4.806, 5.442, 17.013], [7.75, 7.912, 18.083], [1.032, 9.186, 22.949], [8.033, 9.185, 22.947], [9.783, 10.336, 23.379], [0.47, 5.733, 17.309], [3.502, 3.913, 19.192], [9.09, 4.216, 18.99], [8.062, 6.681, 15.408], [9.657, 2.671, 15.057], [8.033, 0.156, 21.56], [6.089, 3.636, 13.503], [7.947, 5.996, 19.016], [9.782, 7.894, 23.317], [1.224, 6.841, 15.656], [6.311, 4.083, 18.831], [8.034, 3.939, 22.947], [4.939, 2.405, 17.21], [9.782, 5.088, 23.376], [2.88, 6.59, 19.633], [1.033, 3.938, 22.953], [2.296, 0.344, 16.646], [6.282, 2.648, 23.318], [0.855, 8.994, 18.771], [1.033, 0.154, 21.559], [1.035, 5.403, 21.56], [2.781, 2.648, 23.324], [9.785, 6.522, 21.847], [4.524, 7.933, 21.364], [9.83, 7.648, 15.8], [4.532, 5.407, 21.559], [6.659, 10.294, 15.364], [2.239, 7.621, 17.094], [3.065, 0.911, 19.507], [8.227, 7.933, 13.823], [4.278, 0.835, 15.459], [4.307, 4.305, 14.19], [2.687, 9.865, 18.228], [6.502, 2.476, 15.068], [6.576, 5.167, 14.817], [0.912, 1.518, 15.887], [9.338, 5.09, 14.974], [9.835, 9.09, 14.279], [7.828, 0.13, 17.633], [4.8, 6.303, 15.146], [1.199, 8.291, 14.007], [7.0, 8.595, 12.395], [2.902, 8.664, 11.866], [2.048, 5.211, 14.865], [7.86, 2.909, 11.074], [3.046, 10.254, 13.876], [9.14, 9.403, 19.38], [0.452, 2.642, 17.36]]}, "run_times": ["melt and quench of 2 cells with the learned potential PET-MAD, 64 runs (164 atoms): 1,986 to 5,424 s each on 4 vCPUs (AMD EPYC, Intel Xeon).", "r²SCAN relaxation, 128 runs (164 atoms): 110 to 802 s each on 16 vCPUs (AMD EPYC, Intel Xeon).", "HSE06 single point, 4 runs (164 atoms): 373 to 626 s each on 16 vCPUs (AMD EPYC, Intel Xeon)."]}